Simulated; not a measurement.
{"formula": "Y6Al2Sb", "space_group": "Immm", "property": "magnetic ground state among collinear orders", "method": {"name": "r²SCAN", "program": "dft", "known_error": "On metals with no moment on V to Ni or in an f shell in our tests, it told rightly whether a magnet has a net moment or is an antiferromagnet in 4 of 7, gave moments to 7 of 18 that have no magnetic order, and made weak magnets' moments several times too large. Its competing phases and elements may have used any of our builds. Put on one zero, their energies agreed within 0.13 meV per atom in nine of ten, but about one magnetic run in fifty ended in another state."}, "notes": ["The moments are spins alone, and a site's is that within a sphere whose radius is about 0.4 of its atom's shortest bond.", "A label such as Y1 counts that element's sites, in the structure's order.", "The values with spin–orbit coupling rest on a further run, with no atom moved and the spins started along c. All the others leave it out."], "caution": "Some of these results are doubtful; see the notes after them.", "values": {"magnetic_order": "antiferromagnetic", "kind_of_order_is_decided_in_this_method": true, "net_moment_μB_per_formula_unit": 0.0, "site_moments_μB": {"Y1": [0.21, -0.21], "Y2": [0.25, -0.25], "Y3": [0.21, -0.21], "Sb2": [0.09, -0.09]}, "with_spin_orbit": {"sizes_of_spin_moments_μB": {"Y": 0.22}}, "without_it_on_the_same_k_points": {"sizes_of_spin_moments_μB": {"Y": 0.22}}, "list_of_orders": [{"order": "the ground state's order (spins opposed in all of the Y1–Y2 pairs at 3.56 Å, none at 3.59 Å, all of the Y2–Y3 pairs at 3.78 Å and all of the Y2–Y2 pairs at 4.99 Å)", "energy_meV_per_magnetic_atom": -8.9}, {"order": "spins opposed in half of the Y1–Y2 pairs at 3.56 Å, none at 3.59 Å, half of the Y2–Y3 pairs at 3.78 Å and half of the Y2–Y2 pairs at 4.99 Å (0.2 μB on only 5/6 of the Y)", "energy_meV_per_magnetic_atom": -5.0}, {"order": "parallel spins (0.2 μB on only 1/3 of the Y)", "energy_meV_per_magnetic_atom": 0}]}, "structure": {"cell": {"a": 9.545, "b": 9.733, "c": 10.943}, "sites": [["Y", "8l", 0, 0.2015, 0.1764], ["Y", "8m", 0.3038, 0, 0.2407], ["Y", "8n", 0.3123, 0.281, 0], ["Al", "4e", 0.1438, 0, 0], ["Al", "4i", 0, 0, 0.3811], ["Sb", "2b", 0, 0.5, 0.5], ["Sb", "2d", 0.5, 0, 0.5]], "relaxed_in": "r²SCAN", "starting_structure": "a calculated one from the Alexandria database"}, "ground_state": {"method": "r²SCAN", "program": "dft", "energy_above_hull_meV_per_atom": 85}, "notes_on_the_results": {"notes": ["By their coarse meshes of k-points, the list's energies can be several meV off.", "Spins are opposed in half of the Y1–Y2 pairs at 3.57 Å and in none of the Y3–Y3 pairs at 3.58 Å. DFT often gives a metal weak moments that the real one lacks, so this one's may not be real.", "This is the lowest state found from 17 collinear starts. The list's distances and energies, per Y, are from rougher runs with fewer k-points, on the structure relaxed from parallel spins. With the two compared states relaxed and with the full k-points, this state lies 10.2 meV per Y below parallel spins. The list leaves out further states, from +1.6 up."]}}